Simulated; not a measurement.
{"formula": "Cu(IO3)2", "space_group": "P2_1", "property": "surface energy and band edges", "of": {"face": "(1 0 -1)", "termination": "O (out of IO), with O at 0.15 Å, I (out of IO) at 1.38 Å and IO at 1.62 Å beneath it as cut"}, "method": {"name": "r²SCAN on a slab, with HSE06 for the band edges that are marked so", "program": "dft", "known_error": "Magnets with a gap are untested, and on ten faces of other crystals ionisation energies were on average 0.8 eV too low in r²SCAN and 0.4 eV off in HSE06, and up to 1.7 and 1.1 too low."}, "notes": ["The slab was started in the crystal's magnetic order, and no other was tried at the face.", "The moments are sizes, for each element's outermost atoms, however deep those lie. Each is within a sphere whose radius is about 0.4 of its atom's shortest bond, so a change in that bond at the face changes the value by that alone.", "The cut isn't flat, but goes round some atoms.", "The cut breaks 7.6 Cu–O (2.44 to 2.45 Å) bonds per nm², for the two new faces together.", "The slab's atoms weren't shaken in DFT, so any distortion that orders the orbitals at the face may have been missed. In our tests with a U on six faces whose ions have a choice of orbitals, shaking lowered two surface energies, by 12 and 23%.", "The slab is bare and stoichiometric. A learned potential (PET-OMat) chose its cut and starting positions, from which r²SCAN relaxed it, with its middle held. A reconstruction may have been missed.", "The values leave out spin–orbit coupling.", "The remaining notes are on the crystal's structure and ground state.", "r²SCAN can choose the wrong magnetic order, or give one to a crystal that really has none."], "caution": "Some of these results are doubtful; see the notes after them.", "values": {"surface_energy_J_per_m2": 0.35, "ionisation_energy_eV": 6.75, "electron_affinity_eV": 5.3, "ionisation_energy_hse06_eV": 7.95, "electron_affinity_hse06_eV": 4.22, "gap_at_face_eV": 1.46, "tensile_surface_stress_averaged_over_directions_N_per_m": 0.8, "outer_atoms_move_out_from_slab_middle_A": {"O": -0.98}, "moment_within_spheres_of_topmost_atoms_μB": {"Cu": 0.68}, "their_moment_within_spheres_in_the_crystal_μB": {"Cu": 0.69}}, "structure": {"cell": {"a": 5.598, "b": 5.124, "c": 9.278, "beta": 96.77}, "sites": [["Cu", "2a", 0.2193, 0, 0.2457], ["I", "2a", 0.2573, 0.0842, 0.9018], ["I", "2a", 0.2663, 0.5948, 0.5676], ["O", "2a", 0.0212, 0.7888, 0.6203], ["O", "2a", 0.0893, 0.3176, 0.7761], ["O", "2a", 0.1407, 0.1984, 0.067], ["O", "2a", 0.3477, 0.8019, 0.4189], ["O", "2a", 0.4574, 0.7519, 0.0869], ["O", "2a", 0.4991, 0.725, 0.7052]], "relaxed_in": "r²SCAN", "starting_structure": "a calculated one from the Materials Project", "slab": {"atoms": 144, "thickness_A": 20.1, "surface_cell": {"a": 5.12, "b": 20.51, "gamma": 90.0}}}, "ground_state": {"method": "r²SCAN", "program": "dft", "energy_above_hull_meV_per_atom": 0, "magnetic_order": "antiferromagnetic"}, "notes_on_the_results": {"notes": ["Relaxing moves O atoms by up to 2.1 Å, so the values are of a face that has rearranged, and may no longer end as it was cut.", "The remaining notes are on the crystal's structure and ground state.", "Without a U, the gap in r²SCAN of a compound with moments on an open d shell can be several times too narrow."]}, "run_times": {"this_property": ["The learned potential PET-OMat, first guess at the structure, which DFT may not use (36 atoms): 17 s on 4 vCPUs (AMD EPYC).", "The learned potential PET-OMat, screening and relaxations of candidate slabs, 4 runs: from 2.8 min (at most 96 atoms, 1 face) to 15 min (at most 200 atoms, 9 faces) on 16 vCPUs, summing to 27 min.", "r²SCAN relaxation in a fixed cell, 6 runs (spin-polarised, cell with vacuum): from 69 s (36 atoms, 12 k-points, 7 steps) to 7.7 min (108 atoms, 4 k-points, 8 steps) on 16 vCPUs, summing to 20 min.", "r²SCAN single point, 12 runs (spin-polarised): from 15 s (36 atoms, 20 k-points) to 3.0 min (72 atoms, 16 k-points, cell with vacuum) on 16 vCPUs, summing to 16 min.", "r²SCAN single point with band energies, 4 runs (spin-polarised): from 15 s (36 atoms, 18 k-points, bands at 1 k-point) to 8.2 min (144 atoms, 4 k-points, bands at 13 k-points, cell with vacuum) on 16 vCPUs (AMD EPYC), summing to 18 min.", "HSE06 single point, 4 runs (spin-polarised): from 78 s (36 atoms, 18 k-points) to 9.3 min (108 atoms, 3 k-points, cell with vacuum) on 16 vCPUs (AMD EPYC), summing to 17 min.", "Together these used 26 vCPU-hours.", "These runs were for 3 cuts of its faces together."]}}